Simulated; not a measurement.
{"formula": "LiPbGaF6", "space_group": "P312", "property": "Bader charges", "method": {"name": "r²SCAN, with Bader's analysis of the density", "program": "our DFT code", "known_error": "In our tests on over 100 crystals, our DFT code's and VASP's mean charges of an element differed by 0.01 e in the median, and by about 0.3 e at most, in perchlorates, where our DFT code's match a calculation with all the electrons."}, "notes": ["A Bader charge is not an oxidation state: in a salt it's usually smaller, and in an alloy it also counts how the atoms share the space.", "Our own script averages the atoms' charges, and gives any maximum of the density on a bond between two like atoms of a non-metal or metalloid to those atoms.", "The values leave out spin–orbit coupling.", "The remaining notes are on the crystal's structure and ground state.", "Without spin–orbit coupling, the gap in r²SCAN of a halide of Tl or Pb is typically about 10% too narrow.", "With spin–orbit coupling a gap in r²SCAN is usually too narrow, so it needn't be nearer the real one than the gap without."], "structure": {"cell": {"a": 5.169, "c": 5.252}, "sites": [["Li", "1a", 0, 0, 0], ["Pb", "1d", "1/3", "2/3", 0.5], ["Ga", "1e", "2/3", "1/3", 0], ["F", "6l", 0.3507, 0.0481, 0.7949]], "relaxed_in": "r²SCAN", "starting_structure": "a calculated one from the Alexandria database"}, "values": {"mean_charges_e": {"Li": 0.92, "Pb": 1.67, "Ga": 2.19, "F": -0.8}, "mean_basin_volumes_Å3": {"Li": 2.9, "Pb": 22.1, "Ga": 6.5, "F": 14.9}}, "ground_state": {"method": "r²SCAN", "program": "our DFT code", "energy_above_hull_meV_per_atom": 0, "magnetic_order": "none"}, "run_times": {"this_property": ["Our DFT code, r²SCAN single point with Bader charges (9 atoms, 7×7×7 k-mesh): 11 s on 4 vCPUs (AMD EPYC)."]}}